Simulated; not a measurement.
{"formula": "Sc3Pt", "space_group": "Pnma", "property": "plasma frequency and Fermi velocity", "method": {"name": "r²SCAN", "program": "The DFT code and BoltzTraP2 26.3.1", "known_error": "In our tests on 28 metals, its plasma frequencies missed the measured ones by 13% in the median and were mostly too high, most of all in the magnets Fe and FeSn, at 1.7 and 2.6 times the measured."}, "notes": ["BoltzTraP2 interpolated the bands from 280 irreducible k-points. The sums over the Fermi surface are at 300 K, without spin–orbit coupling. The plasma frequency is Drude's, unscreened. All electrons are taken to have one mean free path λ, which isn't calculated. Correlations that make electrons heavier are left out."], "structure": {"cell": {"a": 6.515, "b": 8.765, "c": 6.102}, "sites": [["Sc", "4c", 0.024, 0.25, 0.1034], ["Sc", "8d", 0.1875, 0.0537, 0.6924], ["Pt", "4c", 0.4103, 0.25, 0.9724]], "relaxed_in": "r²SCAN", "starting_structure": "a calculated one from the Alexandria database"}, "values": {"plasma_frequency_eV": 1.83, "rms_fermi_velocity_1e5_m_per_s": 1.56, "resistivity_times_mean_free_path_1e-16_ohm_m2": 25.8, "lowest_plasma_frequency_eV": 1.57, "highest_plasma_frequency_eV": 2.13, "resistivity_times_mean_free_path_along_best_axis_1e-16_ohm_m2": 18.7, "resistivity_times_mean_free_path_along_worst_axis_1e-16_ohm_m2": 32.1}, "ground_state": {"method": "r²SCAN", "program": "dft", "energy_above_hull_meV_per_atom": 22, "magnetic_order": "none"}, "notes_on_the_results": {"notes": ["The plasma frequency is 2.13 eV along a, 1.73 along c and 1.57 along b, with a root mean square of 1.83. On their own k-mesh, these sums have 1.15 states per eV and atom at the Fermi level.", "The resistivity times λ is 18.7 × 10⁻¹⁶ Ω m² along a, 31.7 along c and 32.1 along b, with a harmonic mean of 25.8."]}, "run_times": {"this_property": ["r²SCAN single point with band energies, 5 runs (16 atoms, 144 k-points): from 16 s (bands at 50 k-points) to 40 s (bands at 320 k-points) on 16 vCPUs, summing to 2.4 min.", "BoltzTraP2, band interpolation and Boltzmann transport, 3 runs (16 atoms): from 3 s (11 bands, 50 irreducible k-points) to 4 s (12 bands, 280 irreducible k-points) on 4 vCPUs (Intel Xeon), summing to 10 s.", "Together these used 39 vCPU-minutes."]}}